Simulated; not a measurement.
{"formula": "LaGaSe2", "space_group": "C2", "property": "Bader charges", "method": {"name": "r²SCAN+rVV10, with Bader's analysis of the density", "program": "our DFT code", "known_error": "In our tests on over 100 crystals, our DFT code's and VASP's mean charges of an element differed by 0.01 e in the median, and by about 0.3 e at most, in perchlorates, where our DFT code's match a calculation with all the electrons."}, "notes": ["Sites are numbered by element in the order of the structure's list, and are given only where an element's atoms differ by 0.05 e or more.", "A Bader charge is not an oxidation state: in a salt it's usually smaller, and in an alloy it also counts how the atoms share the space.", "Our own script averages the atoms' charges, and gives any maximum of the density on a bond between two like atoms of a non-metal or metalloid to those atoms."], "caution": "The crystal's structure or ground state is in some doubt; see the notes after the results.", "structure": {"cell": {"a": 5.97, "b": 5.967, "c": 11.393, "beta": 104.06}, "sites": [["La", "4c", 0.171, 0, 0.3271], ["Ga", "4c", 0.24, 0.8062, 0.8854], ["Se", "4c", 0.1967, 0.2488, 0.8896], ["Se", "4c", 0.1996, 0.5015, 0.3934]], "relaxed_in": "r²SCAN+rVV10", "starting_structure": "a calculated one from the Alexandria database"}, "values": {"mean_charges_e": {"La": 1.75, "Ga": 0.43, "Se": -1.09}, "charges_of_unlike_sites_e": {"Se1": -0.96, "Se2": -1.22}, "mean_basin_volumes_Å3": {"La": 21.1, "Ga": 18.5, "Se": 29.4}}, "ground_state": {"method": "r²SCAN+rVV10", "program": "our DFT code", "energy_above_hull_meV_per_atom": 51, "magnetic_order": "none"}, "notes_on_the_results": {"notes": ["The remaining notes are on the crystal's structure and ground state.", "Another structure of this formula, one from Alexandria in space group Pm, lies 23 meV per atom below the crystal.", "In r²SCAN+rVV10, a gap as narrow as this crystal's is often half the real one, or less."]}, "run_times": {"this_property": ["Our DFT code, r²SCAN+rVV10 single point with Bader charges (8 atoms, 243 k-points): 47 s on 4 vCPUs (Intel Xeon)."]}}